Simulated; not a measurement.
{"formula": "Bi3GaO6", "space_group": "Cmc2_1", "property": "spin–orbit splittings at the band edges", "method": {"name": "r²SCAN with spin–orbit coupling", "program": "dft", "known_error": "In our tests on 11 semiconductors with no atom heavier than tellurium, r²SCAN's split-off energies were typically 5% under the measured ones (in Carrier and Wei, arXiv:cond-mat/0403409), while its gaps are usually too narrow, and its spin splittings have had only one test against measurement (Sakano et al., arXiv:1205.3005)."}, "notes": ["The bands, and so the gap, were made self-consistent with spin–orbit coupling, with no atom moved.", "Coordinates of k are in the reciprocal axes of the conventional cell.", "The remaining notes are on the crystal's structure and ground state.", "With spin–orbit coupling a gap in r²SCAN is usually too narrow, so it needn't be nearer the real one than the gap without."], "structure": {"cell": {"a": 9.516, "b": 11.87, "c": 5.447}, "sites": [["Bi", "4a", 0, 0.1005, 0], ["Bi", "8b", 0.1917, 0.3828, -0.0135], ["Ga", "4a", 0, 0.3047, 0.5409], ["O", "4a", 0, 0.276, 0.2131], ["O", "4a", 0, 0.4395, 0.7151], ["O", "8b", 0.1494, 0.0334, 0.2598], ["O", "8b", 0.1634, 0.2492, 0.6943]], "relaxed_in": "r²SCAN", "starting_structure": "a calculated one from the Alexandria database"}, "values": {"r²SCAN_gap_without_the_coupling_eV": 3.02, "r²SCAN_gap_with_the_coupling_eV": 2.39, "valence_top_at": "near k = (0.04, 1, 0.44)", "conduction_bottom_at": "near k = (0, 0.42, 0)", "valence_spin_splitting_meV": 4, "conduction_spin_splitting_meV": 380}, "ground_state": {"method": "r²SCAN", "program": "dft", "energy_above_hull_meV_per_atom": 58, "magnetic_order": "none"}, "notes_on_the_results": {"notes": ["Without the coupling, neither edge is a threefold level that lies clear of the other bands, so no split-off energy is given.", "Spins at the valence edge: the band's two branches lie 3.8 meV apart. The edge lies 0.077 Å⁻¹ from the zone-boundary point k = (0, 1, 0.5), where time reversal makes them meet, and 18 meV higher than the band there. That is more than the splitting, so the edge has been moved by something else, and no linear coefficient describes it.", "Spins at the conduction edge: the band's two branches lie 379 meV apart, with their spins along [1 0 0]. The edge is a valley away from the k-points at which time reversal makes them meet, so it has no linear coefficient. Of such points the band comes nearest to the edge at Γ, 152 meV higher, near which its branches part by 2αk, with α of 1.40 eV Å along [0 1 0], 0.32 along [1 0 0], and next to nothing at right angles to both.", "The remaining notes are on the crystal's structure and ground state.", "Without spin–orbit coupling, a wide gap in r²SCAN of an oxide of Bi is typically within about 10% of the measured edge of absorption."]}, "run_times": {"this_property": ["r²SCAN+SOC single point with band energies (20 atoms, 32 k-points, with a search for the band edges over many further k-points): 87 s on 16 vCPUs (AMD EPYC)."]}}